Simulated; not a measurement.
{"title": "Selective deposition: binding and first reactions of SiHCl₃ [trichlorosilane] on methylated amorphous SiO₂ (a model of SiOCH), with 2.8 Si–CH₃ and 1.4 OH per nm²", "notation": "A star marks what is bound to the surface.", "series": [{"series": "Selective deposition: SiHCl₃ [trichlorosilane] on each surface", "what_changes": "the surface"}, {"series": "Selective deposition: each precursor on methylated amorphous SiO₂ (a model of SiOCH), with 2.8 Si–CH₃ and 1.4 OH per nm²", "what_changes": "the precursor"}], "method": {"slab": "The slab was cut from a glass that the learned potential PET-MAD-S 1.6 quenched from the melt, and that r²SCAN+rVV10 relaxed to zero stress. Its lower part is held, and the cut bonds there are capped with H or OH. That potential chose which silanols to condense, and CH₃ then took the place of four of the six OH that were left. One OH lies in the open, and the other is sheltered, on a Si that also bears a CH₃. r²SCAN+rVV10 relaxed that, and found none of a learned potential's annealed forms lower. For this record DFT relaxed all but the 34 held atoms of the slab's 109 (Si₂₉C₄H₂₀O₅₆), in a periodic cell of 12.05 by 12.04 Å at 91° (1.45 nm²) that is 30 Å high.", "dft": "Plane-wave PAW DFT, with a cutoff of 540 eV (around which the plane waves fade out), the Γ point alone, Gaussian smearing of 0.01 eV and a dipole correction. Each gas is one molecule in a box, at the same cutoff. Structures were converged on r²SCAN+rVV10's own forces, to 0.03 eV/Å unless a doubt says otherwise, by our optimiser, in which a learned potential only chooses the next point. Each energy is then a single point with a search for lower electronic states, magnetic ones included. The values in HSE06-D3(BJ), optB88-vdW, rev-vdW-DF2 and ωB97M-V are such single points on r²SCAN+rVV10's structures, and not those methods' own minima or saddles.", "search_for_poses": "Poses of the whole molecule were proposed by the learned potential PET-MAD-S 1.6.0 and another learned potential, from 208 starts and by brief heating. DFT relaxed 6 of the lowest. The bound state is the lowest that stayed whole, of those and of the reactions' own starts, and a lower one may exist.", "search_for_reactions": "The sorts of reaction were chosen by rule, from the molecule's groups and the face's sites. Each was searched with the potential PET-MAD (PET-MAD-S 1.6, learned from r²SCAN without spin), with D3(BJ) added, from many docked starts at a few sites of each kind and from the lowest poses, by climbing from half-made bonds and by driving them. A second search with a learned potential proposed further paths. DFT followed the likeliest paths of the likeliest sorts, going by their tops and by how firmly their products are held. A product is its own path's, and a lower one may lie at another site. A saddle has a negative curvature in DFT, and was followed down on both sides. No barrier was searched for between the gas, the bound state and a path's own start. A lower path, or another reaction altogether, may exist.", "warnings": "The optimiser's points go through the program's interface for dynamics, which can warn of a trajectory's energy whenever the search jumps to an unrelated structure. A real change of electronic state at a given structure shows against its single point, and is then listed as a doubt.", "states": "All of these are r²SCAN+rVV10's, unless a key names another method. An atom's number is its place in the cell, and a bonded neighbour is any atom within about 1.3 times the sum of the covalent radii, which at a saddle can be a mere contact. Energies count from the surface before the step, with any arriving gas far away. An imaginary wavenumber is from DFT's curvature along a direction that the optimiser's model gave, so its size is a lower limit. A slab's gap and edges are those of the whole thin slab at its k-points, surface states and underside included, so they aren't the material's own. Where a molecule has no bound empty level, its LUMO is a state of its box. The dipole is the whole cell's, and is positive where its positive end is on top. Lists of vibrations hold the other atoms still, and so can give a smaller imaginary one. Positions are those of the molecule and the atoms that hold it, with the vacuum along +z."}, "known_errors": ["This method's transition states missed our check against measurements: r²SCAN+rVV10 put 18 of 19, mostly of small molecules on silicon and metals, lower against the gas than experiments do, and was off by 0.38 eV on average (76% of their mean size, or 3.7 decades in a rate at 250 °C), and rev-vdW-DF2 by 0.30 eV (59%). A second check judged r²SCAN+rVV10's mean errors by pass marks that we fixed beforehand. Its measurements are mostly of small molecules, and its desorptions mostly of weakly bound ones, near 200 K. The 55 free-energy barriers to desorption from metals were 22% off, mostly too high, which passes, but is no better than guessing one value for all (rev-vdW-DF2 was 30% off, mostly too low, and misses). Without Au and Ag r²SCAN+rVV10's error is 32%, which would miss. The 31 on bare oxides and graphite were 18% off, which passes (rev-vdW-DF2 was 29% off, and misses). The 20 prefactors of desorption were 1.5 decades off, mostly too high, which only just passes, but is no better than guessing one value for all. The 16 free-energy barriers to a first reaction on metals were 26% off, mostly too low, which misses (rev-vdW-DF2 was 26% off, mostly too low, and misses). The 14 free-energy barriers to a layer's decomposition on metals were 51% off, mostly too high, which misses, and is no better than guessing one value for all (rev-vdW-DF2 was 50% off, and misses). The worst was four times too high, in a perfect layer that left its fragments no free site, and 3 more layers gave no value. The 10 chances that a precursor reacts at a collision were 4.2 decades off, too high in 8, which misses, and is no better than guessing one value for all (rev-vdW-DF2 was 4.0 decades off, too high in 8, and misses). About half of those references are our estimates from the dose that saturates a face, whereas the calculation is for its best site. The 12 chances that H₂ or CH₄ reacts at a collision with a metal were 1.6 decades off, too high in 12, which passes (rev-vdW-DF2 was 1.0 decades off, too high in 10, and passes). The 43 full layers' densities were 27% off, which misses. On metals the outcome was right for 42 of 43 molecules that react on heating, and 18 of 27 that leave whole, which misses. Another 5 of its slowest cases hadn't ended. No rate was checked for a precursor of Mo, Ru or Hf, on a native oxide, or for any precursor on a layer.", "In r²SCAN+rVV10, 39 bound states moved by 0.02 eV on average (1% of the binding), and by 0.2 eV at most. The tops of 34 fastest reactions moved by 0.11 eV (11% of the barrier): four were lower by 0.1 to 0.5 eV, and three were higher, the worst by 0.8 and 1.2 eV. Once a slower reaction's top fell by 0.5 eV, which made it the fastest. Both searches share their potentials and their rules for sites, so they can miss the same path.", "Outside the rates, energies are electronic ones, extrapolated to no smearing, with no zero-point, thermal or entropy terms and no spin–orbit coupling. They hold for this slab and coverage, and the slab's size wasn't varied for this case.", "The face is one ideal slab, without steps, defects or impurities other than any that its description names, and it carries one such molecule in each cell.", "These are calculated steps on ideal slabs, and no forecast of whether or where a film grows, even where the methods agree. A rule that we built on such steps called 22 of 50 published cases of selective deposition rightly (44%), where always saying “no selectivity” gets 25.", "The SiOCH slab may not be in its lowest form. "], "doubts": ["This is one patch of 1.5 nm² of one glass, whose sites differ from each other and from other patches'. It has strained small rings, and hollows about 5 Å deep. Its methyls are all on top, where a real low-k film also has them inside, and often pores."], "binding": {"value": {"quantity": "adsorption energy, which is negative where it binds. With its sign turned it's the barrier to desorption, if none lies in the way of adsorption", "eV": {"r²SCAN+rVV10": -0.5, "HSE06-D3(BJ)": -0.63, "optB88-vdW": -0.65, "rev-vdW-DF2": -0.46, "ωB97M-V": -0.54}, "agreement": "The slab's 5 methods with dispersion agree on the sign, and span 0.19 eV, or 38% of r²SCAN+rVV10's value."}, "relaxed_poses_above_the_lowest_in_r²SCAN+rVV10_eV": "0.00, 0.01, 0.03, 0.04, 0.04, 0.07. These are the relaxations' own energies, before any search for a lower magnetic state.", "held_by": "no bond or hydrogen bond, going by distances", "shortest_distances_Å": {"its Cl to the face's H": 2.7}, "states": {"the surface alone": {"bonded_neighbours_Å": {"Si67": "O76 1.60, O59 1.62, O73 1.63, O61 1.63", "H107": "O106 0.96"}, "bader_charges_e": {"Si67": 3.36, "H107": 0.61}, "gap_eV": {"r²SCAN+rVV10": 6.29, "HSE06-D3(BJ)": 7.33}, "band_edges_from_the_vacuum_eV": {"r²SCAN+rVV10": {"highest_filled": -7.73, "lowest_empty": -1.43}, "HSE06-D3(BJ)": {"highest_filled": -8.57, "lowest_empty": -1.24}}, "dipole_e_Å": -0.13}, "the free molecule": {"bonded_neighbours_Å": {"H111": "Si110 1.47", "Cl112": "Si110 2.03"}, "bader_charges_e": {"H111": -0.66, "Cl112": -0.77}, "homo_lumo_gap_eV": {"r²SCAN+rVV10": 7.45, "HSE06-D3(BJ)": 8.21}}, "the bound molecule": {"bonded_neighbours_Å": {"Si67": "O76 1.60, O59 1.62, O73 1.63, O61 1.63", "H107": "O106 0.96", "H111": "Si110 1.46", "Cl112": "Si110 2.05"}, "bader_charges_e": {"Si67": 3.36, "H107": 0.61, "H111": -0.65, "Cl112": -0.77, "sum over the atoms from the gas": 0.01}, "gap_eV": {"r²SCAN+rVV10": 6.34, "HSE06-D3(BJ)": 7.38}, "dipole_e_Å": -0.17}}, "vibrations": {"method": "r²SCAN+rVV10, harmonic, with imaginary wavenumbers written as negative", "moving_atoms": "HCl3Si", "zero_point_energy_less_the_reactants_eV": 0.01, "wavenumbers_per_cm": [2325, 796, 785, 593, 571, 484, 248, 177, 174, 64, 44, 40, 39, 28, 20]}, "positions_Å": "O59 16.22 -2.79 12.87; O61 14.96 -0.42 13.26; Si67 15.58 -1.76 13.95; O73 14.50 -2.54 14.88; O76 16.75 -1.30 14.95; O106 11.30 0.73 15.78; H107 11.29 1.49 16.36; Si110 14.77 1.33 16.72; H111 14.20 0.14 16.11; Cl112 13.37 2.24 17.91; Cl113 15.34 2.66 15.29; Cl114 16.36 0.85 17.89"}, "reactions": [{"sort": "exchange of its Cl with the face's O–H", "equation": "O–H* + SiHCl₃ → O–SiHCl₂* + HCl", "reacting_bonds": {"where_the_path's_search_began": "at an OH bonded to one Si, with that group's own hydrogen", "bonds_to_form": ["H107–Cl112", "Si110–O106"], "bonds_to_break": ["O106–H107", "Si110–Cl112"]}, "outcome": "One saddle was found on the path.", "doubts": ["Some of these results are doubtful; see the notes after them."], "values": [{"quantity": "barrier, from the bound molecule to the highest saddle", "eV": {"r²SCAN+rVV10": 0.91, "HSE06-D3(BJ)": 0.96, "optB88-vdW": 0.96, "rev-vdW-DF2": 0.91, "ωB97M-V": 0.97}, "agreement": "The slab's 5 methods with dispersion span 0.06 eV, or 7% of r²SCAN+rVV10's value."}, {"quantity": "energy of the highest saddle, from the reactants apart", "eV": {"r²SCAN+rVV10": 0.42, "HSE06-D3(BJ)": 0.33, "optB88-vdW": 0.31, "rev-vdW-DF2": 0.45, "ωB97M-V": 0.43}, "agreement": "The slab's 5 methods with dispersion agree on the sign, and span 0.14 eV, or 33% of r²SCAN+rVV10's value."}, {"quantity": "reaction energy with all the products on the surface, from the reactants apart", "eV": {"r²SCAN+rVV10": -0.68, "HSE06-D3(BJ)": -0.78, "optB88-vdW": -0.83, "rev-vdW-DF2": -0.63, "ωB97M-V": -0.74}, "agreement": "The slab's 5 methods with dispersion agree on the sign, and span 0.20 eV, or 29% of r²SCAN+rVV10's value."}, {"quantity": "reaction energy with the by-product in the gas, from the reactants apart", "eV": {"r²SCAN+rVV10": -0.45, "HSE06-D3(BJ)": -0.52, "optB88-vdW": -0.54, "rev-vdW-DF2": -0.42, "ωB97M-V": -0.5}, "agreement": "The slab's 5 methods with dispersion agree on the sign, and span 0.12 eV, or 27% of r²SCAN+rVV10's value."}, {"quantity": "desorption energy of the by-product, which includes the surface's relaxation afterwards, with no barrier searched for", "eV": {"r²SCAN+rVV10": 0.23, "HSE06-D3(BJ)": 0.26, "optB88-vdW": 0.29, "rev-vdW-DF2": 0.21, "ωB97M-V": 0.24}, "agreement": "The slab's 5 methods with dispersion agree on the sign, and span 0.08 eV, or 35% of r²SCAN+rVV10's value."}], "states": [{"state": "the path's start", "is": "a minimum", "energy_eV": 0.41, "lengths_Å": {"H107–Cl112": 2.07, "Si110–O106": 1.81, "O106–H107": 0.99, "Si110–Cl112": 2.29}, "bonded_neighbours_Å": {"O106": "H107 0.99, Si71 1.71, Si110 1.81", "H107": "O106 0.99", "Si110": "H111 1.46, O106 1.81, Cl113 2.04, Cl114 2.16, Cl112 2.29", "Cl112": "Si110 2.29"}, "bader_charges_e": {"O106": -1.54, "H107": 0.65, "Si110": 2.98, "Cl112": -0.75, "sum over the atoms from the gas": 0.04}, "gap_eV": {"r²SCAN+rVV10": 5.39, "HSE06-D3(BJ)": 6.22}, "dipole_e_Å": -0.67}, {"state": "the saddle", "is": "a saddle", "energy_eV": 0.42, "lengths_Å": {"H107–Cl112": 1.87, "Si110–O106": 1.78, "O106–H107": 1.03, "Si110–Cl112": 2.42}, "angles_deg": {"O106–H107–Cl112": 127, "Si110–Cl112–H107": 59, "H107–O106–Si110": 98, "Cl112–Si110–O106": 75}, "imaginary_wavenumber_per_cm": 99, "bonded_neighbours_Å": {"O106": "H107 1.03, Si71 1.71, Si110 1.78", "H107": "O106 1.03", "Si110": "H111 1.46, O106 1.78, Cl113 2.03, Cl114 2.13, Cl112 2.42", "Cl112": "Si110 2.42"}, "bader_charges_e": {"O106": -1.56, "H107": 0.64, "Si110": 2.98, "Cl112": -0.72}, "gap_eV": {"r²SCAN+rVV10": 5.4, "HSE06-D3(BJ)": 6.24}, "dipole_e_Å": -0.6}, {"state": "the path's end", "is": "a minimum", "energy_eV": -0.68, "lengths_Å": {"H107–Cl112": 1.29, "Si110–O106": 1.62, "O106–H107": 2.22, "Si110–Cl112": 3.75}, "bonded_neighbours_Å": {"O106": "Si110 1.62, Si71 1.63", "H107": "Cl112 1.29", "Si110": "H111 1.47, O106 1.62, Cl113 2.03, Cl114 2.04", "Cl112": "H107 1.29"}, "bader_charges_e": {"O106": -1.68, "H107": 0.32, "Si110": 3.06, "Cl112": -0.32}, "gap_eV": {"r²SCAN+rVV10": 6.32, "HSE06-D3(BJ)": 7.35}, "dipole_e_Å": -0.29}, {"state": "the surface after the step", "is": "a minimum", "lengths_Å": {"Si110–O106": 1.61}, "bonded_neighbours_Å": {"O106": "Si110 1.61, Si71 1.62", "Si110": "H111 1.46, O106 1.61, Cl114 2.04, Cl113 2.04"}, "bader_charges_e": {"O106": -1.68, "Si110": 3.07}, "gap_eV": {"r²SCAN+rVV10": 6.32, "HSE06-D3(BJ)": 7.37}, "band_edges_from_the_vacuum_eV": {"r²SCAN+rVV10": {"highest_filled": -7.85, "lowest_empty": -1.52}, "HSE06-D3(BJ)": {"highest_filled": -8.68, "lowest_empty": -1.31}}, "dipole_e_Å": -0.23}, {"state": "the leaving gas", "is": "a molecule of HCl", "lengths_Å": {"H107–Cl112": 1.28}, "bonded_neighbours_Å": {"H107": "Cl112 1.28", "Cl112": "H107 1.28"}, "bader_charges_e": {"H107": 0.29, "Cl112": -0.29}, "homo_lumo_gap_eV": {"r²SCAN+rVV10": 7.77, "HSE06-D3(BJ)": 8.29}}], "vibrations_at_its_top": {"method": "r²SCAN+rVV10, harmonic, with imaginary wavenumbers written as negative", "moving_atoms": "H2Cl3OSi", "zero_point_energy_less_the_reactants_eV": -0.01, "wavenumbers_per_cm": [2691, 2308, 1149, 927, 772, 719, 683, 566, 540, 414, 339, 255, 207, 193, 160, 93, 60, 32, 28, 19, -95]}, "positions_Å": {"the saddle": "Si71 10.28 0.69 14.42; O106 11.39 1.00 15.67; H107 12.22 1.55 15.43; Si110 12.07 0.09 17.04; H111 12.96 -1.05 16.84; Cl112 13.92 1.42 16.20; Cl113 12.04 1.11 18.80; Cl114 10.26 -1.00 17.22", "the surface after the step": "Si71 10.31 0.70 14.46; O106 11.26 0.87 15.76; Si110 11.46 0.40 17.29; H111 12.86 0.58 17.68; Cl113 10.27 1.52 18.51; Cl114 10.95 -1.56 17.46"}, "notes_on_the_results": {"doubts": ["The path's start lies 0.41 eV above the reactants apart. No path up to it was converged, so a higher saddle may lie there."]}}, {"sort": "exchange of its H with the face's O–H", "equation": "O–H* + SiHCl₃ → O–SiCl₃* + H₂", "reacting_bonds": {"where_the_path's_search_began": "at an OH bonded to one Si, with that group's own hydrogen", "bonds_to_form": ["H107–H111", "Si110–O106"], "bonds_to_break": ["O106–H107", "Si110–H111"]}, "outcome": "One saddle was found on the path.", "values": [{"quantity": "barrier, from the bound molecule to the highest saddle", "eV": {"r²SCAN+rVV10": 1.61, "HSE06-D3(BJ)": 1.69, "optB88-vdW": 1.71, "rev-vdW-DF2": 1.61, "ωB97M-V": 1.77}, "agreement": "The slab's 5 methods with dispersion span 0.16 eV, or 10% of r²SCAN+rVV10's value."}, {"quantity": "energy of the highest saddle, from the reactants apart", "eV": {"r²SCAN+rVV10": 1.11, "HSE06-D3(BJ)": 1.06, "optB88-vdW": 1.06, "rev-vdW-DF2": 1.15, "ωB97M-V": 1.23}, "agreement": "The slab's 5 methods with dispersion agree on the sign, and span 0.17 eV, or 15% of r²SCAN+rVV10's value."}, {"quantity": "reaction energy with all the products on the surface, from the reactants apart", "eV": {"r²SCAN+rVV10": -1.38, "HSE06-D3(BJ)": -1.4, "optB88-vdW": -1.49, "rev-vdW-DF2": -1.29, "ωB97M-V": -1.39}, "agreement": "The slab's 5 methods with dispersion agree on the sign, and span 0.20 eV, or 14% of r²SCAN+rVV10's value."}, {"quantity": "reaction energy with the by-product in the gas, from the reactants apart", "eV": {"r²SCAN+rVV10": -1.31, "HSE06-D3(BJ)": -1.29, "optB88-vdW": -1.36, "rev-vdW-DF2": -1.2, "ωB97M-V": -1.3}, "agreement": "The slab's 5 methods with dispersion agree on the sign, and span 0.16 eV, or 12% of r²SCAN+rVV10's value."}, {"quantity": "desorption energy of the by-product, which includes the surface's relaxation afterwards, with no barrier searched for", "eV": {"r²SCAN+rVV10": 0.07, "HSE06-D3(BJ)": 0.1, "optB88-vdW": 0.13, "rev-vdW-DF2": 0.09, "ωB97M-V": 0.09}, "agreement": "The slab's 5 methods with dispersion agree on the sign, and span 0.06 eV, about a value near zero."}], "states": [{"state": "the saddle", "is": "a saddle", "energy_eV": 1.11, "lengths_Å": {"H107–H111": 1.16, "Si110–O106": 1.78, "O106–H107": 1.12, "Si110–H111": 1.65}, "angles_deg": {"O106–H107–H111": 129, "Si110–H111–H107": 81, "H107–O106–Si110": 76, "H111–Si110–O106": 74}, "imaginary_wavenumber_per_cm": 1168, "bonded_neighbours_Å": {"O106": "H107 1.12, Si71 1.67, Si110 1.78", "H107": "O106 1.12, Si110 1.86", "Si110": "H111 1.65, H107 1.86, O106 1.78, Cl113 2.05, Cl112 2.06, Cl114 2.11", "H111": "Si110 1.65"}, "bader_charges_e": {"O106": -1.56, "H107": 0.55, "Si110": 3.05, "H111": -0.6}, "gap_eV": {"r²SCAN+rVV10": 5.56, "HSE06-D3(BJ)": 6.39}, "dipole_e_Å": -0.65}, {"state": "the path's end", "is": "a minimum", "energy_eV": -1.38, "lengths_Å": {"H107–H111": 0.74, "Si110–O106": 1.6, "O106–H107": 3.24, "Si110–H111": 3.63}, "bonded_neighbours_Å": {"O106": "Si110 1.60, Si71 1.62", "H107": "H111 0.74", "Si110": "O106 1.60, Cl113 2.02, Cl112 2.02, Cl114 2.03", "H111": "H107 0.74"}, "bader_charges_e": {"O106": -1.68, "H107": 0.0, "Si110": 3.13, "H111": 0.0}, "gap_eV": {"r²SCAN+rVV10": 6.34, "HSE06-D3(BJ)": 7.37}, "dipole_e_Å": -0.27}, {"state": "the surface after the step", "is": "a minimum", "lengths_Å": {"Si110–O106": 1.6}, "bonded_neighbours_Å": {"O106": "Si110 1.60, Si71 1.62", "Si110": "O106 1.60, Cl113 2.02, Cl112 2.02, Cl114 2.03"}, "bader_charges_e": {"O106": -1.68, "Si110": 3.13}, "gap_eV": {"r²SCAN+rVV10": 6.32, "HSE06-D3(BJ)": 7.35}, "band_edges_from_the_vacuum_eV": {"r²SCAN+rVV10": {"highest_filled": -7.89, "lowest_empty": -1.57}, "HSE06-D3(BJ)": {"highest_filled": -8.72, "lowest_empty": -1.37}}, "dipole_e_Å": -0.27}]}], "rates": {"about": "Rates are by transition-state theory, from each named method's energies on r²SCAN+rVV10's structures, with a value for each temperature. The spread is the range of the methods' logarithms. rev-vdW-DF2 and optB88-vdW are close kin, so their agreement shows little. Gases are ideal, with their translation, rigid rotation, symmetry number and spin. Calculated vibrations are r²SCAN+rVV10's harmonic ones, of the whole molecule and of the surface's light atoms that it engages. A small imaginary one counts as real, and any under 50 cm⁻¹ is raised to that. Estimated vibrations come from a rule of ours, which turns a gas's rigid motions into soft vibrations and is fitted to calculated ones, so their prefactors are only typical ones. On 919 calculated states, most of them outside that fit, it misses the free energy's thermal part by 12% on average (about 13-fold in a rate at 280 °C), and by far more with bulky ligands, so it's shifted to match a like calculated state where there is one. Every site is taken to cover 0.2 nm², to match the calculated one, to ignore its neighbours and to trap each molecule that strikes it while it's empty. Desorption follows from that by detailed balance. “At once” marks a constant over kT/h, about 10¹³ s⁻¹, where this theory fails and no spread is given. A reaction's rate is how fast an unreacted site is converted for good, if that were its only reaction. A product can fall back until its by-product leaves, or until a further step uses it up, which is assumed to take a second. Only the time that a site spends unreacted is counted, so a rate can exceed that step's. The rate includes the wait for a molecule, so it can't exceed the collisions, and methods that all reach that limit may still differ on the barrier. Tunnelling, other conformers and a weakly bound molecule's free gliding are left out, so the spread isn't the whole error. These are single steps on an ideal face, and not rates of growth.", "celsius": [150, 250, 350, 450], "gas_pressure_Pa": 10, "log10_collisions_with_a_site_per_second": [4.3, 4.3, 4.3, 4.2], "the_whole_molecule": {"vibrations": "calculated", "entropy_of_adsorption_J_per_mol_K_at_250_C_and_1_bar": -150, "desorption": {"log10_prefactor_per_second_at_250_C": 15.9, "arrhenius_activation_energy_eV_at_250_C": {"r²SCAN+rVV10": 0.38, "rev-vdW-DF2": 0.35, "optB88-vdW": 0.54, "HSE06-D3(BJ)": 0.52, "ωB97M-V": 0.43}, "log10_rate_constant_per_second": {"r²SCAN+rVV10": [11.3, 12.2, 12.8, "at once"], "rev-vdW-DF2": [11.7, 12.6, 13.1, "at once"], "optB88-vdW": [9.5, 10.7, 11.6, 12.1], "HSE06-D3(BJ)": [9.7, 10.9, 11.7, 12.3], "ωB97M-V": [10.8, 11.8, 12.4, 12.9], "spread": [2.2, 1.9, 1.5, null]}}, "log10_share_of_sites_taken_if_it_did_not_react": {"r²SCAN+rVV10": [-7.0, -7.9, -8.5, -9.0], "rev-vdW-DF2": [-7.4, -8.3, -8.8, -9.2], "optB88-vdW": [-5.2, -6.4, -7.3, -7.9], "HSE06-D3(BJ)": [-5.4, -6.6, -7.5, -8.0], "ωB97M-V": [-6.4, -7.5, -8.2, -8.6], "spread": [2.2, 1.9, 1.5, 1.3]}}, "reactions": [{"equation": "O–H* + SiHCl₃ → O–SiHCl₂* + HCl", "vibrations": "calculated", "over_its_transition_state_from_the_bound_molecule": {"log10_prefactor_per_second_at_250_C": 11.2, "arrhenius_activation_energy_eV_at_250_C": {"r²SCAN+rVV10": 0.87, "rev-vdW-DF2": 0.86, "optB88-vdW": 0.92, "HSE06-D3(BJ)": 0.91, "ωB97M-V": 0.93}, "log10_rate_constant_per_second": {"r²SCAN+rVV10": [0.9, 2.9, 4.2, 5.2], "rev-vdW-DF2": [0.9, 2.9, 4.2, 5.2], "optB88-vdW": [0.3, 2.4, 3.8, 4.8], "HSE06-D3(BJ)": [0.4, 2.4, 3.9, 4.9], "ωB97M-V": [0.2, 2.3, 3.7, 4.8], "spread": [0.7, 0.6, 0.5, 0.4]}}, "log10_reverse_rate_constant_per_second": {"r²SCAN+rVV10": [-2.5, 0.0, 1.7, 3.0], "rev-vdW-DF2": [-2.3, 0.2, 1.9, 3.1], "optB88-vdW": [-3.1, -0.4, 1.4, 2.7], "HSE06-D3(BJ)": [-2.6, -0.1, 1.7, 2.9], "ωB97M-V": [-3.4, -0.6, 1.2, 2.5], "spread": [1.1, 0.8, 0.7, 0.6]}, "desorption_of_its_by_product": {"log10_prefactor_per_second_at_250_C": 14.0, "arrhenius_activation_energy_eV_at_250_C": {"r²SCAN+rVV10": 0.15, "rev-vdW-DF2": 0.12, "optB88-vdW": 0.21, "HSE06-D3(BJ)": 0.18, "ωB97M-V": 0.15}, "log10_rate_constant_per_second": {"r²SCAN+rVV10": [12.2, 12.6, 12.8, 12.9], "rev-vdW-DF2": [12.6, 12.8, 13.0, 13.1], "optB88-vdW": [11.5, 12.0, 12.3, 12.5], "HSE06-D3(BJ)": [11.9, 12.3, 12.5, 12.7], "ωB97M-V": [12.2, 12.5, 12.8, 12.9], "spread": [1.1, 0.8, 0.7, 0.6]}}, "log10_chance_that_a_colliding_molecule_reacts_before_it_leaves": {"r²SCAN+rVV10": [-10.4, -9.3, -8.6, -8.0], "rev-vdW-DF2": [-10.8, -9.7, -8.9, -8.3], "optB88-vdW": [-9.2, -8.4, -7.8, -7.3], "HSE06-D3(BJ)": [-9.4, -8.5, -7.9, -7.4], "ωB97M-V": [-10.6, -9.5, -8.7, -8.1], "spread": [1.6, 1.3, 1.1, 1.0]}, "log10_rate_per_site_per_second_if_it_were_the_only_reaction": {"r²SCAN+rVV10": [-6.1, -5.1, -4.3, -3.8], "rev-vdW-DF2": [-6.5, -5.4, -4.6, -4.0], "optB88-vdW": [-4.8, -4.1, -3.5, -3.1], "HSE06-D3(BJ)": [-5.0, -4.2, -3.6, -3.2], "ωB97M-V": [-6.2, -5.2, -4.4, -3.9], "spread": [1.7, 1.3, 1.1, 0.9]}}, {"equation": "O–H* + SiHCl₃ → O–SiCl₃* + H₂", "vibrations": "calculated and estimated", "over_its_transition_state_from_the_bound_molecule": {"log10_prefactor_per_second_at_250_C": 11.2, "log10_rate_constant_per_second": {"r²SCAN+rVV10": [-6.1, -2.8, -0.6, 1.1], "rev-vdW-DF2": [-6.1, -2.8, -0.5, 1.1], "optB88-vdW": [-7.3, -3.8, -1.4, 0.4], "HSE06-D3(BJ)": [-7.1, -3.6, -1.2, 0.5], "ωB97M-V": [-8.1, -4.4, -1.9, -0.1], "spread": [2.0, 1.6, 1.4, 1.2]}}, "log10_rate_per_site_per_second_if_it_were_the_only_reaction": {"r²SCAN+rVV10": [-13.1, -10.7, -9.1, -7.9], "rev-vdW-DF2": [-13.5, -11.1, -9.4, -8.1], "optB88-vdW": [-12.5, -10.2, -8.7, -7.5], "HSE06-D3(BJ)": [-12.5, -10.2, -8.7, -7.5], "ωB97M-V": [-14.5, -11.9, -10.0, -8.7], "spread": [2.0, 1.7, 1.3, 1.2]}}]}, "run_times": ["placing of the adsorbate's starts, by geometry alone: 3 s on 4 vCPUs (AMD EPYC).", "relaxations with a learned potential, and not DFT, 2 runs (114 atoms): 2 to 57 s each on one shared H100.", "anneals by molecular dynamics, and relaxations with a learned potential, and not DFT, 3 runs (112 to 114 atoms): 51 to 58 s each on one shared H100.", "search for poses with the learned potential PET-MAD-S 1.6.0 and D3 (114 atoms): 1,663 s on 16 vCPUs (AMD EPYC).", "r²SCAN+rVV10 relaxation, with the learned potential PET-MAD choosing the steps, 14 runs (109 to 114 atoms): 35 to 285 s each on 16 vCPUs (AMD EPYC, Intel Xeon).", "r²SCAN+rVV10 single point, with a search for lower electronic states, 15 runs (109 to 114 atoms): 43 to 187 s each on 16 vCPUs (AMD EPYC, Intel Xeon).", "r²SCAN+rVV10 relaxation of a molecule in the DFT code, with the learned potential PET-MAD choosing the steps, 3 runs (2 to 5 atoms): 12 to 26 s each on 8 vCPUs (AMD EPYC, Intel Xeon).", "r²SCAN+rVV10 single point of a molecule in the DFT code, with a search for lower electronic states, 3 runs (2 to 5 atoms): 14 to 30 s each on 8 vCPUs (AMD EPYC).", "search for the step's paths with the learned potential PET-MAD and D3(BJ), 2 runs (114 atoms): 1,997 to 2,858 s each on 16 vCPUs (AMD EPYC).", "first guesses at the step's saddles with the learned potential PET-MAD and D3(BJ), 2 runs (114 atoms): 469 to 541 s each on 16 vCPUs (AMD EPYC).", "searches for saddles and their ends with a learned potential, and not DFT, 6 runs (114 atoms): 24 to 129 s each on one shared H100.", "turning groups about their bonds, with no energies, 2 runs: 2 to 3 s each on 4 vCPUs (Intel Xeon).", "checks of the proposed structures with the learned potential PET-MAD and D3(BJ), 2 runs (114 atoms): 262 to 340 s each on 8 vCPUs (AMD EPYC).", "r²SCAN+rVV10 search for saddles and their ends in the DFT code, with the learned potential PET-MAD choosing the steps, 2 runs (114 atoms): 818 to 828 s each on 32 vCPUs (Intel Xeon).", "rev-vdW-DF2 single point of a molecule in the DFT code, with a search for lower electronic states, 3 runs (2 to 5 atoms): 9 to 62 s each on 8 vCPUs (AMD EPYC, Intel Xeon).", "optB88-vdW single point of a molecule in the DFT code, with a search for lower electronic states, 3 runs (2 to 5 atoms): 9 to 64 s each on 8 vCPUs (AMD EPYC, Intel Xeon).", "HSE06-D3(BJ) single point of a molecule in the DFT code, with a search for lower electronic states, 3 runs (2 to 5 atoms): 8 to 54 s each on 8 vCPUs (AMD EPYC, Intel Xeon).", "ωB97M-V single point of a molecule in the DFT code, with a search for lower electronic states, 3 runs (2 to 5 atoms): 24 to 196 s each on 8 vCPUs (AMD EPYC, Intel Xeon).", "rev-vdW-DF2 single point, with a search for lower electronic states, 2 runs (109 to 114 atoms): 36 to 71 s each on 16 vCPUs (AMD EPYC, Intel Xeon).", "optB88-vdW single point, with a search for lower electronic states, 2 runs (109 to 114 atoms): 33 to 75 s each on 16 vCPUs (AMD EPYC, Intel Xeon).", "HSE06-D3(BJ) single point, with a search for lower electronic states (109 atoms): 15 s on one H200.", "ωB97M-V single point, with a search for lower electronic states (109 atoms): 31 s on one H200.", "rev-vdW-DF2 single points on 4 structures in the DFT code, with a search for lower electronic states, 2 runs (114 atoms): 134 to 533 s each on 16 vCPUs (AMD EPYC, Intel Xeon).", "optB88-vdW single points on 4 structures in the DFT code, with a search for lower electronic states, 2 runs (114 atoms): 278 to 384 s each on 16 vCPUs (Intel Xeon).", "HSE06-D3(BJ) single points on 4 structures in the DFT code, with a search for lower electronic states, 2 runs (114 atoms): 663 to 830 s each on 16 vCPUs (AMD EPYC).", "ωB97M-V single points on 4 structures in the DFT code, with a search for lower electronic states, 2 runs (114 atoms): 1,706 to 1,875 s each on 16 vCPUs (AMD EPYC).", "r²SCAN+rVV10 force constants by finite differences in the DFT code, 5 runs (109 to 114 atoms): 136 to 1,286 s each on 16 vCPUs (AMD EPYC, Intel Xeon).", "r²SCAN+rVV10 force constants by finite differences in the DFT code, 2 runs (2 to 5 atoms): 36 to 102 s each on 8 vCPUs (AMD EPYC).", "HSE06-D3(BJ) single point, with a search for lower electronic states (114 atoms): 174 s on 16 vCPUs (AMD EPYC).", "ωB97M-V single point, with a search for lower electronic states (114 atoms): 1,405 s on 16 vCPUs (Intel Xeon)."]}